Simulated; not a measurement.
{"defect": "a dangling bond on N, backed by three Ga", "passivant": "O in place of the N", "place": "1.1 Å into the GaN from interface 2, the N face, (000-1), of GaN under SiO₂", "stack": "SiO₂ on the polar faces of GaN", "series": ["one dangling bond's passivants (at H173, a dangling bond on N, backed by three Ga) in a stack of SiO₂ on the polar faces of GaN, by the passivant", "O in place of the N on the dangling bonds in a stack of SiO₂ on the polar faces of GaN"], "model": "The clean cell has 266 atoms and is 11.5 × 11.5 Å in the plane. It repeats 12 Å of GaN and 13 Å of amorphous SiO₂, with no vacuum. In the plane the GaN has r²SCAN's lattice constant (a = 3.184 Å). The film is one small, fully bonded network of about 2.3 g/cm³, which stands in for the glass. Interface 1 has 12 Ga–O bonds to the film. Interface 2 has seven N–Si and four N–Ga bonds to the film, with four Ga atoms in the film beside it. Both faces' bonding was chosen by counting electrons, to fill every bond and to offset the crystal's polarisation. The cell has one threefold Ga atom and three threefold O atoms. The cell is one of 48 networks that were annealed by switching bonds under a model of springs, with six H atoms on chosen sorts of site. The learned potential PET-MAD relaxed the lowest, and r²SCAN chose among eight for a low energy, a clean gap, a small field in the channel and a usual density. The cell was aged until 47 anneals and pushes with PET-MAD proposed nothing that r²SCAN put 0.01 eV lower. r²SCAN then relaxed its atoms and its period. A real interface has many local structures, and this is only one.", "method": "Plane-wave PAW DFT in our DFT code, with waves that fade out about a cutoff of 510 eV and end at 561, the one k-point (¼, ¼, ¼) and 0.01 eV of Gaussian smearing. The meta-GGA r²SCAN and the screened hybrid HSE06 each relaxed all the atoms, at a fixed lattice. The learned potential PET-MAD, which knows no charge, relaxed 12 starts of the bare defect and 17 with the passivant, and proposed their forms. Rough neutral single points, and then the relaxed states' orbitals, suggested which charges could be stable with the Fermi level between about -1.1 and 4.8 eV on HSE06's scale below. No charge past ±4 was tried, nor past ±2 in a cell that differs from the clean one only by an O atom or an added H. r²SCAN relaxed the likeliest forms, and any that were built by rule, with the charge +1, 0 or −1 when bare and +2, +1 or 0 with the passivant. HSE06 relaxed the lowest of them, and further starts. Each charge's lowest state was then solved again with a free spin and a search for lower electronic states. A charge counts only if it stays at the defect, and its periodic images are removed by this study's own solution of Komsa and Pasquarello's model for layered dielectrics. The single points are only of the charges that HSE06 holds. So small a cell can't show a shallow level. A layer's band edges are calculated apart, in the same functional on a k-mesh, and lined up by the potential at its inner atoms. They are the bulk material's, and lack a thin layer's confinement, though a monolayer's are those of the lone sheet. A crystal's have r²SCAN's shift from spin–orbit coupling, which nothing else has, and a glass's lie in the tails of its bands. No energy has vibrations or temperature.", "known_errors": "Against 10 measured activation energies of H₂'s reaction with dangling bonds and of the H's loss, with zero-point terms, HSE06 was 0.35 eV off on average (16% of their size). That missed our marks, but beat predicting no change between like cases. The others' mean misses were: HISS 0.36 eV (17%), r²SCAN 0.39 eV (18%). At the Si and Ge of a channel, its barriers counted from H₂ in the gas were on average 0.33 eV too low (21%), and its energies to free an H atom 0.48 eV too high (18%). Some of the measured barriers count from H₂ dissolved in the oxide, which could move that first error by 0.1 eV (6%) either way. Those are all in Si, SiGe, SiC or SiO₂, and no other material's, passivant's or step's energy was checked. r²SCAN's anharmonic X–H stretches were on average 2.6% from 12 measured ones, some of them on free surfaces. That failed our check, as it did no better between like cases than predicting no change. Against 10 measured levels of dangling bonds at Si and SiC under SiO₂, HSE06 was 0.58 eV off on average (28% of the gap). That failed our check, as it did no better between like cases than predicting no change. On Si its +1/0 levels were on average 0.31 eV too low (28%), and its 0/−1 levels 0.13 eV too high (12%). On SiC those of a C adatom over a second-layer C, which may not be the measured centre, were 2.01 eV too high (62%). On the hollow site, which was tried afterwards, its +1/0 level was 0.43 eV too low (13%), and its 0/−1 level 0.92 eV too high (28%). Against 46 measured levels of main-group defects in bulk crystals, placed in the middle of such stacks' channels, HSE06 gave a value for 43, and was 0.13 eV off on average (7% of the gap). That missed our marks, but beat predicting no change between like cases. Against 24 measured levels of transition metals placed likewise, HSE06 was 0.18 eV off on average (13% of the gap). That passed our check. Against 9 measured levels in insulators, which are less surely assigned, HSE06 gave a value for 7, and was 0.54 eV off on average (8% of the insulator's calculated gap), mostly too low. That missed our marks, but beat predicting no change between like cases. Against 36 measured valence offsets at insulators, HSE06 was 0.73 eV off on average (36% of their size), mostly too low. That missed our marks, but beat predicting no change between like cases. HSE06's isotropic hyperfine couplings were a median of 22% from 9 measured ones. That missed our marks, but beat predicting no change between like cases. This stack's HSE06 barrier for holes from GaN into amorphous SiO₂, at its (0001) face, is 1.16 eV (53%) under the median of 4 laboratories' measurements, which span 1.4 eV. This stack's HSE06 barrier for holes from GaN into amorphous SiO₂, at its (000-1) face, is 1.60 eV (60%) under the median of 2 laboratories' measurements, which span 1.1 eV. This stack's HSE06 barrier for electrons from GaN into amorphous SiO₂, at its (0001) face, is 0.31 eV (11%) over one laboratory's measurement. This stack's HSE06 barrier for electrons from GaN into amorphous SiO₂, at its (000-1) face, is 1.10 eV (52%) over one laboratory's measurement. A 4×4 k-mesh moved r²SCAN's formation energies of seven defects by up to 0.03 eV (about 1%) in a stack on Si that is 12 Å wide, and a Si vacancy's by 0.18 eV (about 5%) in one of 11 Å. The search for forms had one round unless the method says two, and it can miss a lower one, above all in a glass. After one round, a harder search put some charge over 0.1 eV lower in r²SCAN in 18 of 70 random defects, by 0.55 eV on average (19% of those formation energies) and up to 1.3. After two, a third round did so in 8 of 50 others, by 0.47 eV on average (23% of those formation energies) and up to 1.0. A state with fewer than two unpaired electrons had our DFT code's light search for lower electronic states, and its standard one lowered none of 180 such states. In 139 defects, VASP's r²SCAN levels on the same structures differed by 0.02 eV on average (0.8% of the first layer's HSE06 gap). In 73 cases drawn at random, a wider search from another seed found a passivated form over 0.1 eV lower in r²SCAN for 21, by up to 3.44 eV (74% of its binding energy). In 69 cases, VASP's r²SCAN binding energy on the same structures differed by 0.03 eV on average (0.5%).", "notes": ["With the passivant: None of the other charges that were tried gave HSE06 a deep level in that range. This cell can't show a shallow level."], "conventions": "Edges, levels and orbitals count from each functional's own valence edge of GaN, where that layer comes nearest to the bare defect. A built-in field makes that edge vary with depth, which moves any energy that changes the charge. A binding energy is what it takes to remove the passivant, and a reaction energy is negative where passivation gives energy off. An energy at an edge or at mid-gap has the Fermi level there in GaN, and each defect in its lowest held charge. Atoms keep their numbers in the clean stack, added ones follow those, and z runs across the layers. Each near atom is at its periodic image nearest the defect, so a bond may cross the cell's edge. An IAO charge is an atom's charge in our DFT code's intrinsic atomic orbitals.", "band_edges_eV": {"HSE06": {"GaN": {"valence": 0.0, "conduction": 3.21}, "amorphous SiO₂": {"valence": -1.06, "conduction": 6.41}}, "HISS": {"GaN": {"valence": 0.0, "conduction": 4.06}, "amorphous SiO₂": {"valence": -1.29, "conduction": 7.25}}, "TASK": {"GaN": {"valence": 0.0, "conduction": 3.11}, "amorphous SiO₂": {"valence": -0.89, "conduction": 7.6}}, "r²SCAN": {"GaN": {"valence": 0.0, "conduction": 2.36}, "amorphous SiO₂": {"valence": -0.76, "conduction": 5.6}}, "G₀W₀ from HSE06, in the bulk crystal, on HSE06's scale, with no like correction to the defect's levels": {"known_error": "G₀W₀'s edges aren't shown to be better than the hybrids'. It has no vertex terms or vibrations, its gap of Si is 1.41 eV, or 26% over the 1.12 measured at room temperature, and a start from r²SCAN made seven crystals' gaps 6 to 15% narrower.", "GaN": {"valence": -0.8, "conduction": 3.11}}}, "reaction_energy_at_mid-gap_eV": {"exchanging atoms with O₂ molecules and N₂ molecules": {"HSE06": -4.41, "HISS": -4.46, "r²SCAN": -4.32}}, "effect on the gap of GaN": {"bare, it has a deep level in the gap; with the passivant, it is neutral across the gap": ["HSE06", "HISS", "r²SCAN"]}, "lowest_held_charges_as_the_Fermi_level_rises_through_that_gap": {"bare": {"HSE06": ["0", "−1"], "HISS": ["0", "−1"], "TASK": ["0", "−1"], "r²SCAN": ["0", "−1"]}, "passivated": {"HSE06": ["0"], "HISS": ["0"], "r²SCAN": ["0"]}}, "charge_transition_levels_eV": {"bare": {"0/−1": {"HSE06": 1.71, "HISS": 2.15, "TASK": 1.2, "r²SCAN": 1.2}}, "passivated": "No deep level was found."}, "agreement_of_the_functionals": {"all_give_the_reaction_with_the_elements_one_sign": true, "all_give_one_effect_on_the_gap": true}, "bare_at_mid-gap_in_HSE06": [{"charge": "0", "net_spin_moment_mu_B": 1, "atoms": [{"atom": "N7", "bonds_angstrom": {"Ga19": 1.907, "Ga25": 1.912, "Ga20": 1.913}, "bond_angles_degrees": [116.5, 116.9, 117.4], "iao_charge": -0.57, "iao_charge_in_the_clean_stack": -0.83}], "largest_move_of_a_host_atom_angstrom": {"within 5 Å": 0.21, "beyond": 0.02}, "hirshfeld_spins": {"N7": 0.76}, "hyperfine_couplings_MHz": [{"atom": "N7", "isotope": "N-14", "isotropic": 36.8, "principal_values": [-3.2, -3.2, 116.6]}, {"atom": "Ga25", "isotope": "Ga-69", "isotropic": -103.5, "principal_values": [-104.9, -104.6, -101.1]}, {"atom": "Ga20", "isotope": "Ga-69", "isotropic": -100.0, "principal_values": [-101.8, -100.7, -97.4]}, {"atom": "N40", "isotope": "N-14", "isotropic": 5.7, "principal_values": [3.3, 3.3, 10.5]}], "localised_orbitals": [{"eV": 2.29, "spin": "down", "filling": 0.0, "share_on_the_near_atoms": 0.92, "largest_shares": {"N7": 0.69}}], "included_correction_for_periodic_images_eV": 0.0}], "passivated_in_HSE06": [{"charge": "0", "net_spin_moment_mu_B": 0, "atoms": [{"atom": "O267", "bonds_angstrom": {"Ga20": 1.884, "Ga19": 1.886, "Ga25": 1.886}, "bond_angles_degrees": [116.1, 116.2, 116.4], "iao_charge": -0.73}], "new_bonds_angstrom": {"Ga19–O267": 1.89, "Ga20–O267": 1.88, "Ga25–O267": 1.89}, "largest_move_of_a_host_atom_angstrom": {"within 5 Å": 0.05, "beyond": 0.04}, "included_correction_for_periodic_images_eV": 0.0, "near_atoms_angstrom": {"O267": [0.0, 0.0, 0.0], "Ga20": [-1.33, 1.25, 0.46], "Ga19": [-0.44, -1.81, 0.28], "Ga25": [1.78, 0.5, 0.36], "Ga52": [-0.01, -0.04, 2.9], "N34": [-0.45, -1.83, 2.25], "N40": [1.76, 0.5, 2.31], "N35": [-1.34, 1.26, 2.37], "O159": [0.12, -1.83, -2.43], "N8": [-0.94, 2.92, -0.34], "N10": [2.17, 2.23, -0.39], "N4": [-3.07, 0.77, -0.13], "N12": [-2.15, -2.28, -0.48], "N9": [3.09, -0.75, -0.19], "N14": [0.96, -3.04, -0.24], "O171": [-1.68, 0.64, -2.7], "H176": [-2.97, 0.78, -1.14]}}], "charges_tried_and_not_held_with_the_passivant": {"HSE06": {"+2": "the charge or a change of bonds went elsewhere in the stack", "+1": "an electron lay in the stack's own empty states, wholly or in part"}, "r²SCAN": {"+2": "a hole lay in the stack's own filled states, wholly or in part", "+1": "a hole lay in the stack's own filled states, wholly or in part"}}, "run_times": ["r²SCAN relaxation in our DFT code, 13 runs (265 to 266 atoms): 59 to 493 s each on 16 vCPUs (AMD EPYC, AMD EPYC 9R45, Intel Xeon).", "search of the defect's forms with the learned potential PET-MAD, 2 runs (265 atoms): 156 to 219 s each on 16 vCPUs (AMD EPYC).", "r²SCAN single point with a search for lower states in our DFT code, 6 runs (265 to 266 atoms): 182 to 571 s each on 16 vCPUs (AMD EPYC, Intel Xeon).", "r²SCAN rough single points on the proposed forms in our DFT code, 3 runs (265 atoms): 58 to 169 s each on 16 vCPUs (AMD EPYC, Intel Xeon).", "HSE06 relaxation in our DFT code, 3 runs (265 to 266 atoms): 297 to 718 s each on 16 vCPUs (AMD EPYC).", "HSE06 single point with a search for lower states in our DFT code, 4 runs (265 to 266 atoms): 37 to 78 s each on one H200.", "HSE06 relaxation in our DFT code, 3 runs (265 atoms): 19 to 24 s each on one H200.", "HISS single point with a search for lower states in our DFT code, 3 runs (265 to 266 atoms): 53 to 93 s each on one H200.", "TASK single point with a search for lower states in our DFT code, 3 runs (265 to 266 atoms): 142 to 298 s each on 16 vCPUs (AMD EPYC).", "HSE06 relaxation in our DFT code (265 atoms): 4,969 s on 32 vCPUs (Intel Xeon).", "HSE06 single point with a search for lower states in our DFT code (265 atoms): 39 s on one H100.", "HISS single point with a search for lower states in our DFT code (265 atoms): 55 s on one H100."]}